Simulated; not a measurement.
{"formula": "SnCl2", "space_group": "Pnma", "property": "the cohesive energy, and the share of it that comes from correlation", "method": {"name": "AFQMC on cohesion, starting from the crystal as relaxed in r²SCAN+rVV10", "program": "Our DFT code; VASP 6.6.1", "as_run": ["Our DFT code calculated the energy by auxiliary-field quantum Monte Carlo (AFQMC) for the structure that r²SCAN+rVV10 relaxed, in a supercell of 24 atoms at one k-point, with a basis made from PBEsol's orbitals. VASP carried it to the infinite crystal by the random-phase approximation (RPA) on Hartree–Fock orbitals."], "by_quantity": ["cohesive energy: AFQMC"], "in_general": "Auxiliary-field quantum Monte Carlo (AFQMC), without a constraint, in a supercell of up to 168 electrons, carried to the infinite crystal by Hartree–Fock and the random-phase approximation (RPA). It leaves out vibrations and spin–orbit coupling. Our DFT code does the random walk, with harder atomic datasets than a ground state's, at their own cutoff. VASP gives Hartree–Fock and the RPA. Our own scripts choose the supercells, extrapolate in the basis and the k-mesh, and add the parts.", "caveats": ["The error is judged from tests against measurements, the walk's noise and the supercell's shape."]}, "notes": ["Our DFT code calculated the energy by auxiliary-field quantum Monte Carlo (AFQMC) for the structure that r²SCAN+rVV10 relaxed, in a supercell of 24 atoms at one k-point, with a basis made from PBEsol's orbitals. VASP carried it to the infinite crystal by the random-phase approximation (RPA) on Hartree–Fock orbitals.", "All of these leave out spin–orbit coupling, which lowers a free atom of Sn. That would make a measured cohesive energy lower by up to 0.10 eV per atom, which the error doesn't include.", "The error is judged from tests against measurements, the walk's noise and the supercell's shape. Much of it cancels between two forms of one formula, whose corrections have differed by about 0.02 eV per atom in our runs. The walk had 468 orbitals, and was carried to a complete basis by walking with more for each electron in a cell of 12 atoms. The last part of that way is by a rule that we fitted on smaller crystals and free atoms. It adds 0.46 eV per atom to the crystal's energy, which the free atoms' calculated part largely cancels."], "caution": "Some of these results are doubtful; see the notes after them.", "values": {"cohesive_energy_by_AFQMC_in_eV_per_atom": 3.26, "correction_by_AFQMC_to_the_cohesive_energy_in_eV_per_atom": 0.01, "share_of_the_cohesive_energy_that_comes_from_correlation_in_%": 44}, "structure": {"cell": {"a": 7.828, "b": 4.315, "c": 9.305}, "sites": [["Sn", "4c", 0.2306, 0.25, 0.0708], ["Cl", "4c", 0.0226, 0.25, 0.848], ["Cl", "4c", 0.143, 0.25, 0.4222]], "relaxed_in": "r²SCAN+rVV10", "starting_structure": "a measured one from the Crystallography Open Database"}, "notes_on_the_results": {"notes": ["Cohesive energy by AFQMC: 3.26 ± 0.08 eV per atom, from free atoms that are calculated in the same way, without zero-point motion.", "r²SCAN+rVV10 itself gives 3.25 eV per atom, so the correction by AFQMC is 0.01 ± 0.08.", "That correction is no more than its error, so it doesn't settle whether the two methods disagree.", "On the same structure, Hartree–Fock gives 1.82 eV per atom, and with the RPA's correlation on its orbitals it gives 2.91. The walk adds 0.35 to that, since the RPA overstates the free atoms' correlation more than the crystal's. So correlation gives 44 ± 1% of the cohesive energy."], "on_the_method": {"uncertainty_of_the_calculation": {"cohesive energy": "0.08 eV per atom"}}}, "run_times": {"this_calculation": ["Our DFT code, PBEsol ground state (12 atoms, 12 k-points): 7 s on 4 vCPUs (AMD EPYC).", "Our DFT code, free-projection AFQMC energy with its PBEsol orbitals (24 atoms, 1 k-point, 144 correlated electrons, 468 orbitals, statistical error of 0.6 meV per atom): 75 min on 60 vCPUs (AMD EPYC).", "Our DFT code, free-projection AFQMC energy with its PBEsol orbitals, 2 runs (12 atoms, 1 k-point, 72 correlated electrons): 17 min (234 orbitals, statistical error of 0.8 meV per atom) and 70 min (432 orbitals, statistical error of 1.0 meV per atom) on 32 vCPUs (Intel Xeon)."]}}